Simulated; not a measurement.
{"formula": "CuGaZrSe3", "space_group": "Cmcm", "property": "phonon spectrum", "method": {"name": "harmonic phonons by finite displacements in r²SCAN", "program": "Our DFT code for the forces and phonopy 4.13 for the interpolation, with our own scripts for the force constants and sums", "known_error": "In our tests of r²SCAN, 11 of 136 crystals with a measured structure had an imaginary mode, and in 7 crystals whose lowest mode was at 20i to 73i cm⁻¹, VASP's lay within 9 cm⁻¹ of it."}, "notes": ["The force constants are from frozen waves at 6 distinct wavevectors, on a superlattice that is at least 7 Å across.", "The LO–TO splitting is from Born charges and ε∞ found by perturbation theory in our DFT code with r²SCAN.", "The optical frequencies at Γ are without the shift of the longitudinal modes.", "The zone's boundary is listed only where a wave doubles the cell.", "The dispersion's lines are in the reciprocal axes of the conventional cell, and run from Γ up to the wave that doubles the primitive cell. A point with * is interpolated, which is least sure for the lowest branches, and can make a real mode imaginary. At ζ = 0 the longitudinal modes have their shift for that direction. On a superlattice under 10 Å across, a low mode with * can be off by half or more, as one was in our test of HfVGe.", "A negative frequency is an imaginary one.", "Wavevectors q are in the reciprocal axes of the conventional cell. After ≡ comes the shortest equivalent one.", "The remaining notes are on the crystal's structure and ground state.", "r²SCAN puts Cu's and Ag's filled d levels too high, so such a compound's gap is typically 0.6 to 1.1 eV too narrow, and can close."], "caution": "Some of these results are doubtful; see the notes after them.", "values": {"has_imaginary_modes": true, "most_imaginary_frequency_cm-1": -32, "most_imaginary_at": "Γ", "highest_frequency_cm-1": 248, "optical_frequencies_at_gamma_cm-1": [-32, -27, -14, 46, 47, 49, 54, 58, 67, 67, 69, 73, 89, 91, 98, 102, 131, 134, 144, 147, 154, 160, 171, 171, 173, 181, 190, 190, 202, 208, 212, 222, 232], "highest_longitudinal_frequency_at_gamma_cm-1": 248, "frequencies_at_zone_boundary_cm-1": {"q = (1, 0, 0) ≡ (0, 1, 0)": [-30, -24, -18, 27, 28, 31, 36, 53, 58, 60, 65, 67, 68, 78, 86, 92, 97, 99, 102, 131, 131, 145, 145, 156, 164, 169, 172, 174, 180, 189, 190, 200, 202, 209, 227, 248], "q = (0, 0, 1/2)": [-29, -29, 12, 12, 37, 37, 44, 44, 50, 50, 67, 67, 73, 73, 86, 86, 100, 100, 121, 121, 132, 132, 153, 153, 172, 172, 175, 175, 191, 191, 206, 206, 216, 216, 230, 230], "q = (1, 0, 1/2) ≡ (0, 1, 1/2)": [-27, -27, 17, 17, 43, 43, 49, 49, 54, 54, 67, 67, 73, 73, 88, 88, 100, 100, 122, 122, 131, 131, 152, 152, 171, 171, 174, 174, 190, 190, 193, 193, 211, 211, 238, 238], "q = (1/2, 1/2, 0)": [-26, -22, 29, 33, 55, 63, 69, 70, 73, 75, 75, 80, 82, 88, 94, 122, 124, 132, 138, 142, 143, 150, 159, 160, 162, 176, 179, 181, 185, 185, 195, 196, 199, 205, 219, 219], "q = (1/2, 1/2, 1/2)": [-24, -24, 30, 30, 61, 61, 73, 73, 77, 77, 78, 78, 90, 90, 118, 118, 123, 123, 140, 140, 145, 145, 156, 156, 175, 175, 178, 178, 190, 190, 191, 191, 202, 202, 220, 220]}, "dispersion_cm-1": {"(ζ, 0, 0)": {"ζ = 0": [-27, -14, -8, 0, 0, 0, 46, 47, 49, 54, 58, 67, 67, 69, 73, 89, 91, 98, 131, 134, 144, 147, 154, 160, 168, 171, 171, 181, 190, 190, 202, 203, 208, 212, 222, 232], "ζ = 1/2*": [-30, -17, 27, 35, 61, 63, 64, 70, 74, 74, 75, 80, 82, 90, 94, 123, 124, 132, 137, 143, 144, 150, 159, 160, 162, 176, 179, 180, 184, 186, 195, 196, 199, 205, 219, 219], "ζ = 1": [-30, -24, -18, 27, 28, 31, 36, 53, 58, 60, 65, 67, 68, 78, 86, 92, 97, 99, 102, 131, 131, 145, 145, 156, 164, 169, 172, 174, 180, 189, 190, 200, 202, 209, 227, 248]}, "(0, ζ, 0)": {"ζ = 0": [-32, -27, -14, 0, 0, 0, 46, 49, 54, 58, 67, 67, 69, 73, 88, 89, 98, 102, 106, 131, 134, 144, 147, 154, 160, 171, 173, 173, 181, 190, 190, 202, 208, 212, 222, 248], "ζ = 1/2*": [-29, -28, -4, 14, 25, 32, 38, 42, 57, 64, 64, 65, 68, 76, 88, 90, 97, 102, 104, 131, 132, 145, 146, 155, 161, 170, 173, 174, 181, 189, 190, 201, 206, 210, 225, 248], "ζ = 1": [-30, -24, -18, 27, 28, 31, 36, 53, 58, 60, 65, 67, 68, 78, 86, 92, 97, 99, 102, 131, 131, 145, 145, 156, 164, 169, 172, 174, 180, 189, 190, 200, 202, 209, 227, 248]}, "(0, 0, ζ)": {"ζ = 0": [-32, -27, 0, 0, 0, 13, 46, 47, 49, 54, 63, 67, 67, 69, 89, 91, 98, 102, 104, 131, 134, 147, 154, 160, 171, 171, 173, 181, 190, 190, 202, 205, 208, 212, 232, 232], "ζ = 1/4*": [-31, -27, 4, 14, 19, 37, 46, 49, 50, 50, 55, 67, 67, 78, 86, 90, 98, 101, 108, 131, 133, 140, 151, 158, 171, 171, 173, 179, 190, 191, 203, 208, 209, 215, 231, 231], "ζ = 1/2": [-29, -29, 12, 12, 37, 37, 44, 44, 50, 50, 67, 67, 73, 73, 86, 86, 100, 100, 121, 121, 132, 132, 153, 153, 172, 172, 175, 175, 191, 191, 206, 206, 216, 216, 230, 230]}}, "density_of_states": {"bin_width_cm-1": 20, "percent_of_modes": [2, 6, 8, 13, 10, 3, 11, 9, 12, 10, 10, 2, 0], "percent_imaginary": 4.6}, "mean_frequency_cm-1": null, "zero_point_energy_meV_per_atom": null, "vibrational_entropy_J_per_K_mol_atoms": null, "isochoric_heat_capacity_J_per_K_mol_atoms": null}, "structure": {"cell": {"a": 3.827, "b": 13.729, "c": 10.093}, "sites": [["Cu", "4c", 0, 0.4672, 0.25], ["Ga", "4c", 0, 0.7546, 0.25], ["Zr", "4a", 0, 0, 0], ["Se", "4c", 0, 0.0774, 0.25], ["Se", "8f", 0, 0.3658, 0.0568]], "relaxed_in": "r²SCAN", "starting_structure": "a calculated one from the Alexandria database"}, "ground_state": {"method": "r²SCAN", "program": "our DFT code", "energy_above_hull_meV_per_atom": 135, "magnetic_order": "none"}, "notes_on_the_results": {"notes": ["There are imaginary modes at 6 of the 6 wavevectors that were calculated. The lowest calculated mode is 32i cm⁻¹ at Γ. It has 81% of its kinetic energy on Ga and 14% on Se, and moves the atoms mostly along a. Ga moves furthest. So the crystal would distort at 0 K, unless zero-point motion prevents it. Heat can make such a structure stable, which harmonic phonons can't show.", "The sums over the modes don't count as values, since they need every mode to be real. With every imaginary mode, which is 4.6% of all, taken as a real one of the same size, the sums over the zone give a mean frequency of 121 cm⁻¹, a zero-point energy of 22.6 meV per atom, and at 298 K an entropy of 43.7 and a heat capacity of 24.1 J/(K·mol of atoms)."]}, "run_times": {"this_property": ["Our DFT code, r²SCAN single point (12 atoms, 192 k-points): 44 s on 4 vCPUs (Intel Xeon).", "Our DFT code, r²SCAN single point, 56 runs: from 12 s (12 atoms, 192 k-points) to 2.1 min (24 atoms, 96 k-points) on 16 vCPUs, summing to 53 min.", "Our DFT code, r²SCAN DFPT permittivity and Born charges with their ground state (12 atoms, 160 k-points, 640-point k-mesh for the density and further k-points of its own for the field's response): 87 s on 16 vCPUs (AMD EPYC).", "phonopy, phonon spectrum and thermal properties from given force constants (12 atoms): 6 s on 4 vCPUs (AMD EPYC).", "phonopy, phonon density of states from given force constants (12 atoms): 5 s on 4 vCPUs (AMD EPYC).", "phonopy, phonon dispersion from given force constants (12 atoms): 2 s on 4 vCPUs (AMD EPYC).", "Together these used 15 vCPU-hours."]}}